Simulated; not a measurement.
{"formula": "LaAl", "space_group": "Cmcm", "property": "relaxed structure and ground state", "method": {"name": "revPBE+D3", "program": "dft", "in_general": "The crystal is relaxed with density functional theory in a plane-wave PAW code, using revPBE+D3, with spin. That is revPBE, a GGA functional, with the D3(BJ) correction for dispersion forces. DFT starts from a learned potential's guess (PET-MAD or PET-OMat) where that lies near the starting structure, and from the starting structure too where the guess goes far. A few collinear magnetic orders are tried wherever a moment survives, and the relaxation keeps the starting symmetry unless such an order lowers it. All this is at 0 K, for perfectly ordered crystals, without zero-point energy, spin–orbit coupling or a Hubbard U."}, "values": {"volume_Å3_per_atom": 25.05, "density_g_per_cm3": 5.5, "formation_energy_eV_per_atom": -0.392, "band_gap_eV": 0.0, "magnetic_order": "none"}, "structure": {"cell": {"a": 9.349, "b": 7.631, "c": 5.617}, "sites": [["La", "8g", 0.1791, 0.3354, 0.25], ["Al", "4a", 0, 0, 0], ["Al", "4c", 0, 0.6936, 0.25]], "relaxed_in": "revPBE+D3", "starting_structure": "a calculated one from the Materials Project", "before_relaxation": {"space_group": "Cmcm", "cell": {"a": 9.471, "b": 7.795, "c": 5.742}, "sites": [["La", "8g", 0.1774, 0.3357, 0.25], ["Al", "4a", 0, 0, 0], ["Al", "4c", 0, 0.6983, 0.25]]}}, "notes_on_the_results": {"notes": ["Relaxed LaAl: space group Cmcm, 8 atoms in the primitive cell, 25.05 Å³ per atom, 5.50 g/cm³", "Neighbours: La has 8 Al at 3.19 to 3.54 Å and 7 La at 3.35 to 4.04 Å. Al1 has 4 Al (2 at 2.73 and 2 at 2.81 Å) and 8 La (4 at 3.37 and 4 at 3.54 Å) [icosahedron]. Al2 has 2 Al at 2.73 Å (62° apart) and 8 La (2 at 3.19, 2 at 3.21 and 4 at 3.28 Å).", "Formation energy: −0.392 eV per atom, from double hcp La (space group P6_3/mmc) and fcc Al (space group Fm-3m).", "Magnetism: no moments. No lower state came from starting with parallel spins.", "Band gap (revPBE+D3): none, so it is a metal. The density of states at the Fermi level, averaged over about 0.1 eV, is 0.39 per eV per atom."]}, "run_times": {"this_calculation": ["revPBE+D3 single point, 5 runs (8 atoms): from 10 s (48 k-points, spin-polarised) to 19 s (448 k-points) on 4 vCPUs (Intel Xeon), summing to 66 s.", "revPBE+D3 relaxation (8 atoms, 180 k-points, 6 steps): 21 s on 4 vCPUs (Intel Xeon).", "revPBE+D3 single point with band energies (8 atoms, 240 k-points, bands at 197 k-points): 25 s on 4 vCPUs (Intel Xeon).", "s-dftd3, D3 dispersion energies at several volumes (8 atoms): 1 s on 4 vCPUs (AMD EPYC).", "Together these used 7.5 vCPU-minutes."]}}